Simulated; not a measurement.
{"formula": "YCoAl2", "space_group": "Cmmm", "property": "plasma frequency and Fermi velocity", "method": {"name": "r²SCAN", "program": "The DFT code and BoltzTraP2 26.3.1", "known_error": "In our tests on 28 metals, its plasma frequencies missed the measured ones by 13% in the median and were mostly too high, most of all in the magnets Fe and FeSn, at 1.7 and 2.6 times the measured."}, "notes": ["BoltzTraP2 interpolated the bands from 1514 irreducible k-points. The sums over the Fermi surface are at 300 K, without spin–orbit coupling. The plasma frequency is Drude's, unscreened. All electrons are taken to have one mean free path λ, which isn't calculated. Correlations that make electrons heavier are left out.", "These are the figures of the magnetic order that is given, and can change much with that order.", "The remaining notes are on the crystal's structure and ground state.", "r²SCAN puts the magnetic metals Cr, Fe and Co too low in energy beside many of their compounds, so one that has been made can seem unstable, most of all where that element is among its competing phases.", "r²SCAN can give a metal moments that are too large, or that the real one lacks, and can choose the wrong order."], "structure": {"cell": {"a": 4.142, "b": 18.084, "c": 3.934}, "sites": [["Y", "4i", 0, 0.3573, 0], ["Co", "4j", 0, 0.0734, 0.5], ["Al", "2a", 0, 0, 0], ["Al", "2c", 0.5, 0, 0.5], ["Al", "4j", 0, 0.2081, 0.5]], "relaxed_in": "r²SCAN", "starting_structure": "a calculated one from the Open Quantum Materials Database"}, "values": {"plasma_frequency_eV": 2.13, "rms_fermi_velocity_1e5_m_per_s": 2.94, "resistivity_times_mean_free_path_1e-16_ohm_m2": 36.2, "lowest_plasma_frequency_eV": 1.17, "highest_plasma_frequency_eV": 3.02, "resistivity_times_mean_free_path_along_best_axis_1e-16_ohm_m2": 19.9, "resistivity_times_mean_free_path_along_worst_axis_1e-16_ohm_m2": 88.0}, "ground_state": {"method": "r²SCAN", "program": "dft", "energy_above_hull_meV_per_atom": 69, "magnetic_order": "antiferromagnetic"}, "notes_on_the_results": {"notes": ["The plasma frequency is 3.02 eV along c, 1.75 along a and 1.17 along b, with a root mean square of 2.13. On their own k-mesh, these sums have 0.37 states per eV and atom at the Fermi level.", "The resistivity times λ is 19.9 × 10⁻¹⁶ Ω m² along c, 46.7 along a and 88.0 along b, with a harmonic mean of 36.2.", "The remaining notes are on the crystal's structure and ground state.", "Another structure of this formula, one from the Materials Project in space group Cmcm, lies 54 meV per atom below the crystal."]}, "run_times": {"this_property": ["r²SCAN single point with band energies, 9 runs (16 atoms, 324 k-points, spin-polarised): from 21 s (bands at 199 k-points) to 1.8 min (bands at 320 k-points) on 16 vCPUs, summing to 9.7 min.", "BoltzTraP2, band interpolation and Boltzmann transport, 4 runs (16 atoms, 16 bands): from 3 s (86 irreducible k-points) to 11 s (1,514 irreducible k-points) on 4 vCPUs (AMD EPYC), summing to 21 s.", "Together these used 2.6 vCPU-hours."]}}